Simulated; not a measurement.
{"series": "A molecule breaks one of a surface atom's bonds (the proton's relay: none; the surface: Si(111), with one H on each top Si atom; the site: 1; the bond: to *Si (a back bond); the atom's end groups: H₂(OH); the atom's bonds to the solid: 1; the added atom: Ge)", "what_changes": "the etchant", "about": "These values are gathered from the members' own records, and the series may have further members that aren't given here. A pair of members is compared in the methods that have both. The methods disagree on it if two put it in opposite orders, each by more than any stated margin, and it's otherwise too close to tell if one is within that margin. Signs are counted likewise. A percentage is null where the mean size is within the margin. Agreement between methods doesn't show that they're right.", "quantities": [{"quantity": "the barrier from the lowest earlier minimum on the surface to the saddle, in eV", "methods_and_checks": ["Plane-wave PAW DFT on slabs in VASP 6.6.1, with no zero-point terms. A learned potential proposed the structures, r²SCAN+rVV10 converged them, and any other method is a single point on those. Where 17 saddles from the same search were set against experiments, mostly for small molecules on silicon and metals, r²SCAN+rVV10's energy from the gas was off by 0.38 eV on average (70% of their mean size), and too low in 16. Against seven measured activation energies of eliminations from silanes, halodisilanes and germanes in the gas, r²SCAN+rVV10 with zero-point terms was off by 0.18 eV on average (8%), and missed our mark on the changes between like reactions (0.28 eV off, or about 100% of their mean size). On those molecules ωB97M-V (7%) and CCSD(T) (5%) met our marks. The highest step of one atom's removal didn't predict the measured activation energies of eight whole etches of Si and SiO₂, and missed our mark. Three of those, all by halogens or their atoms, had a stage for which no path to a stable product was found, and the other five were off by 0.8 eV on average (about 80%). These checks, and any counts of repeated searches, are from calculations in our DFT code, another code. The quickest 26 of 28 steps that were searched afresh in both codes had the same sort of outcome, though in one a search found only a part of the path. Their r²SCAN+rVV10 barriers and other energies differed by a mean 0.018 eV (under 2%), and by at most 0.05 eV but for two reaction energies (0.13 and 0.28 eV), whose searches probably found different products. The other 2 weren't compared. RPBE has no dispersion term, so can put a state that dispersion binds, as it does a large adsorbed molecule, far too high. The methods' agreement is therefore also counted without it. A value “on a cluster” is a hybrid's on the slab, corrected to the named method on a cluster that is cut from it, and so isn't independent of that hybrid's."], "members": [{"member": "HCl", "r²SCAN+rVV10": 1.71, "CCSD(T) on a cluster": 1.99, "HSE06-D3(BJ)": 1.83, "rev-vdW-DF2": 1.61, "RPBE": 1.88, "ωB97M-V on a cluster": 1.92}, {"member": "H₂O", "r²SCAN+rVV10": 1.77, "CCSD(T) on a cluster": 1.99, "HSE06-D3(BJ)": 1.79, "rev-vdW-DF2": 1.71, "RPBE": 1.73, "ωB97M-V on a cluster": 1.87}], "agreement": {"margin": 0.03, "all methods but CCSD(T) on a cluster and RPBE and ωB97M-V on a cluster": {"on_each_member's_sign": {"agree": 2, "disagree": 0}, "on_each_pair's_order": {"agree": 0, "disagree": 1}}, "all methods": {"on_each_member's_sign": {"agree": 2, "disagree": 0}, "on_each_pair's_order": {"agree": 0, "disagree": 1}}, "HSE06-D3(BJ) against r²SCAN+rVV10": {"on_each_member's_sign": {"agree": 2, "disagree": 0}, "on_each_pair's_order": {"agree": 0, "disagree": 1}, "mean_difference": 0.07, "mean_absolute_difference_as_percent_of_the_mean_size": 4.0, "mean_absolute_difference_in_changes_between_members_as_percent_of_their_mean_size": 166.7}, "rev-vdW-DF2 against r²SCAN+rVV10": {"on_each_member's_sign": {"agree": 2, "disagree": 0}, "on_each_pair's_order": {"agree": 1, "disagree": 0}, "mean_difference": -0.08, "mean_absolute_difference_as_percent_of_the_mean_size": 4.6, "mean_absolute_difference_in_changes_between_members_as_percent_of_their_mean_size": 66.7}, "CCSD(T) on a cluster against r²SCAN+rVV10": {"on_each_member's_sign": {"agree": 2, "disagree": 0}, "on_each_pair's_order": {"agree": 0, "disagree": 0, "too_close_to_tell": 1}, "mean_difference": 0.25, "mean_absolute_difference_as_percent_of_the_mean_size": 14.4, "mean_absolute_difference_in_changes_between_members_as_percent_of_their_mean_size": 100.0}, "RPBE against r²SCAN+rVV10": {"on_each_member's_sign": {"agree": 2, "disagree": 0}, "on_each_pair's_order": {"agree": 0, "disagree": 1}, "mean_difference": 0.065, "mean_absolute_difference_as_percent_of_the_mean_size": 6.0, "mean_absolute_difference_in_changes_between_members_as_percent_of_their_mean_size": 350.0}, "ωB97M-V on a cluster against r²SCAN+rVV10": {"on_each_member's_sign": {"agree": 2, "disagree": 0}, "on_each_pair's_order": {"agree": 0, "disagree": 1}, "mean_difference": 0.155, "mean_absolute_difference_as_percent_of_the_mean_size": 8.9, "mean_absolute_difference_in_changes_between_members_as_percent_of_their_mean_size": 183.3}}}, {"quantity": "the largest rise on the whole way from the reactants to the products, any desorption included, in eV", "methods_and_checks": ["Plane-wave PAW DFT on slabs in VASP 6.6.1, with no zero-point terms. A learned potential proposed the structures, r²SCAN+rVV10 converged them, and any other method is a single point on those. Where 17 saddles from the same search were set against experiments, mostly for small molecules on silicon and metals, r²SCAN+rVV10's energy from the gas was off by 0.38 eV on average (70% of their mean size), and too low in 16. Against seven measured activation energies of eliminations from silanes, halodisilanes and germanes in the gas, r²SCAN+rVV10 with zero-point terms was off by 0.18 eV on average (8%), and missed our mark on the changes between like reactions (0.28 eV off, or about 100% of their mean size). On those molecules ωB97M-V (7%) and CCSD(T) (5%) met our marks. The highest step of one atom's removal didn't predict the measured activation energies of eight whole etches of Si and SiO₂, and missed our mark. Three of those, all by halogens or their atoms, had a stage for which no path to a stable product was found, and the other five were off by 0.8 eV on average (about 80%). These checks, and any counts of repeated searches, are from calculations in our DFT code, another code. The quickest 26 of 28 steps that were searched afresh in both codes had the same sort of outcome, though in one a search found only a part of the path. Their r²SCAN+rVV10 barriers and other energies differed by a mean 0.018 eV (under 2%), and by at most 0.05 eV but for two reaction energies (0.13 and 0.28 eV), whose searches probably found different products. The other 2 weren't compared. RPBE has no dispersion term, so can put a state that dispersion binds, as it does a large adsorbed molecule, far too high. The methods' agreement is therefore also counted without it. A value “on a cluster” is a hybrid's on the slab, corrected to the named method on a cluster that is cut from it, and so isn't independent of that hybrid's."], "members": [{"member": "HCl", "r²SCAN+rVV10": 1.71, "CCSD(T) on a cluster": 1.99, "HSE06-D3(BJ)": 1.83, "rev-vdW-DF2": 1.61, "RPBE": 1.88, "ωB97M-V on a cluster": 1.92}, {"member": "H₂O", "r²SCAN+rVV10": 1.77, "CCSD(T) on a cluster": 1.99, "HSE06-D3(BJ)": 1.79, "rev-vdW-DF2": 1.71, "RPBE": 1.73, "ωB97M-V on a cluster": 1.87}], "agreement": {"margin": 0.03, "all methods but CCSD(T) on a cluster and RPBE and ωB97M-V on a cluster": {"on_each_member's_sign": {"agree": 2, "disagree": 0}, "on_each_pair's_order": {"agree": 0, "disagree": 1}}, "all methods": {"on_each_member's_sign": {"agree": 2, "disagree": 0}, "on_each_pair's_order": {"agree": 0, "disagree": 1}}, "HSE06-D3(BJ) against r²SCAN+rVV10": {"on_each_member's_sign": {"agree": 2, "disagree": 0}, "on_each_pair's_order": {"agree": 0, "disagree": 1}, "mean_difference": 0.07, "mean_absolute_difference_as_percent_of_the_mean_size": 4.0, "mean_absolute_difference_in_changes_between_members_as_percent_of_their_mean_size": 166.7}, "rev-vdW-DF2 against r²SCAN+rVV10": {"on_each_member's_sign": {"agree": 2, "disagree": 0}, "on_each_pair's_order": {"agree": 1, "disagree": 0}, "mean_difference": -0.08, "mean_absolute_difference_as_percent_of_the_mean_size": 4.6, "mean_absolute_difference_in_changes_between_members_as_percent_of_their_mean_size": 66.7}, "CCSD(T) on a cluster against r²SCAN+rVV10": {"on_each_member's_sign": {"agree": 2, "disagree": 0}, "on_each_pair's_order": {"agree": 0, "disagree": 0, "too_close_to_tell": 1}, "mean_difference": 0.25, "mean_absolute_difference_as_percent_of_the_mean_size": 14.4, "mean_absolute_difference_in_changes_between_members_as_percent_of_their_mean_size": 100.0}, "RPBE against r²SCAN+rVV10": {"on_each_member's_sign": {"agree": 2, "disagree": 0}, "on_each_pair's_order": {"agree": 0, "disagree": 1}, "mean_difference": 0.065, "mean_absolute_difference_as_percent_of_the_mean_size": 6.0, "mean_absolute_difference_in_changes_between_members_as_percent_of_their_mean_size": 350.0}, "ωB97M-V on a cluster against r²SCAN+rVV10": {"on_each_member's_sign": {"agree": 2, "disagree": 0}, "on_each_pair's_order": {"agree": 0, "disagree": 1}, "mean_difference": 0.155, "mean_absolute_difference_as_percent_of_the_mean_size": 8.9, "mean_absolute_difference_in_changes_between_members_as_percent_of_their_mean_size": 183.3}}}, {"quantity": "the saddle's energy from the gas, in eV", "methods_and_checks": ["Plane-wave PAW DFT on slabs in VASP 6.6.1, with no zero-point terms. A learned potential proposed the structures, r²SCAN+rVV10 converged them, and any other method is a single point on those. Where 17 saddles from the same search were set against experiments, mostly for small molecules on silicon and metals, r²SCAN+rVV10's energy from the gas was off by 0.38 eV on average (70% of their mean size), and too low in 16. Against seven measured activation energies of eliminations from silanes, halodisilanes and germanes in the gas, r²SCAN+rVV10 with zero-point terms was off by 0.18 eV on average (8%), and missed our mark on the changes between like reactions (0.28 eV off, or about 100% of their mean size). On those molecules ωB97M-V (7%) and CCSD(T) (5%) met our marks. The highest step of one atom's removal didn't predict the measured activation energies of eight whole etches of Si and SiO₂, and missed our mark. Three of those, all by halogens or their atoms, had a stage for which no path to a stable product was found, and the other five were off by 0.8 eV on average (about 80%). These checks, and any counts of repeated searches, are from calculations in our DFT code, another code. The quickest 26 of 28 steps that were searched afresh in both codes had the same sort of outcome, though in one a search found only a part of the path. Their r²SCAN+rVV10 barriers and other energies differed by a mean 0.018 eV (under 2%), and by at most 0.05 eV but for two reaction energies (0.13 and 0.28 eV), whose searches probably found different products. The other 2 weren't compared. RPBE has no dispersion term, so can put a state that dispersion binds, as it does a large adsorbed molecule, far too high. The methods' agreement is therefore also counted without it. A value “on a cluster” is a hybrid's on the slab, corrected to the named method on a cluster that is cut from it, and so isn't independent of that hybrid's."], "members": [{"member": "HCl", "r²SCAN+rVV10": 1.28, "CCSD(T) on a cluster": 1.62, "HSE06-D3(BJ)": 1.39, "rev-vdW-DF2": 1.2, "RPBE": 1.76, "ωB97M-V on a cluster": 1.54}, {"member": "H₂O", "r²SCAN+rVV10": 1.41, "CCSD(T) on a cluster": 1.66, "HSE06-D3(BJ)": 1.45, "rev-vdW-DF2": 1.36, "RPBE": 1.61, "ωB97M-V on a cluster": 1.53}], "agreement": {"margin": 0.03, "all methods but CCSD(T) on a cluster and RPBE and ωB97M-V on a cluster": {"on_each_member's_sign": {"agree": 2, "disagree": 0}, "on_each_pair's_order": {"agree": 1, "disagree": 0}}, "all methods": {"on_each_member's_sign": {"agree": 2, "disagree": 0}, "on_each_pair's_order": {"agree": 0, "disagree": 1}}, "HSE06-D3(BJ) against r²SCAN+rVV10": {"on_each_member's_sign": {"agree": 2, "disagree": 0}, "on_each_pair's_order": {"agree": 1, "disagree": 0}, "mean_difference": 0.075, "mean_absolute_difference_as_percent_of_the_mean_size": 5.6, "mean_absolute_difference_in_changes_between_members_as_percent_of_their_mean_size": 53.8}, "rev-vdW-DF2 against r²SCAN+rVV10": {"on_each_member's_sign": {"agree": 2, "disagree": 0}, "on_each_pair's_order": {"agree": 1, "disagree": 0}, "mean_difference": -0.065, "mean_absolute_difference_as_percent_of_the_mean_size": 4.8, "mean_absolute_difference_in_changes_between_members_as_percent_of_their_mean_size": 23.1}, "CCSD(T) on a cluster against r²SCAN+rVV10": {"on_each_member's_sign": {"agree": 2, "disagree": 0}, "on_each_pair's_order": {"agree": 1, "disagree": 0}, "mean_difference": 0.295, "mean_absolute_difference_as_percent_of_the_mean_size": 21.9, "mean_absolute_difference_in_changes_between_members_as_percent_of_their_mean_size": 69.2}, "RPBE against r²SCAN+rVV10": {"on_each_member's_sign": {"agree": 2, "disagree": 0}, "on_each_pair's_order": {"agree": 0, "disagree": 1}, "mean_difference": 0.34, "mean_absolute_difference_as_percent_of_the_mean_size": 25.3, "mean_absolute_difference_in_changes_between_members_as_percent_of_their_mean_size": 215.4}, "ωB97M-V on a cluster against r²SCAN+rVV10": {"on_each_member's_sign": {"agree": 2, "disagree": 0}, "on_each_pair's_order": {"agree": 0, "disagree": 0, "too_close_to_tell": 1}, "mean_difference": 0.19, "mean_absolute_difference_as_percent_of_the_mean_size": 14.1, "mean_absolute_difference_in_changes_between_members_as_percent_of_their_mean_size": 107.7}}}, {"quantity": "the adsorption energy, in eV", "methods_and_checks": ["Plane-wave PAW DFT on slabs in VASP 6.6.1, with no zero-point terms. A learned potential proposed the structures, r²SCAN+rVV10 converged them, and any other method is a single point on those. Where 17 saddles from the same search were set against experiments, mostly for small molecules on silicon and metals, r²SCAN+rVV10's energy from the gas was off by 0.38 eV on average (70% of their mean size), and too low in 16. Against seven measured activation energies of eliminations from silanes, halodisilanes and germanes in the gas, r²SCAN+rVV10 with zero-point terms was off by 0.18 eV on average (8%), and missed our mark on the changes between like reactions (0.28 eV off, or about 100% of their mean size). On those molecules ωB97M-V (7%) and CCSD(T) (5%) met our marks. The highest step of one atom's removal didn't predict the measured activation energies of eight whole etches of Si and SiO₂, and missed our mark. Three of those, all by halogens or their atoms, had a stage for which no path to a stable product was found, and the other five were off by 0.8 eV on average (about 80%). These checks, and any counts of repeated searches, are from calculations in our DFT code, another code. The quickest 26 of 28 steps that were searched afresh in both codes had the same sort of outcome, though in one a search found only a part of the path. Their r²SCAN+rVV10 barriers and other energies differed by a mean 0.018 eV (under 2%), and by at most 0.05 eV but for two reaction energies (0.13 and 0.28 eV), whose searches probably found different products. The other 2 weren't compared. RPBE has no dispersion term, so can put a state that dispersion binds, as it does a large adsorbed molecule, far too high. The methods' agreement is therefore also counted without it. A value “on a cluster” is a hybrid's on the slab, corrected to the named method on a cluster that is cut from it, and so isn't independent of that hybrid's."], "members": [{"member": "HCl", "r²SCAN+rVV10": -0.43, "CCSD(T) on a cluster": -0.36, "HSE06-D3(BJ)": -0.44, "rev-vdW-DF2": -0.42, "RPBE": -0.12, "ωB97M-V on a cluster": -0.38}, {"member": "H₂O", "r²SCAN+rVV10": -0.36, "CCSD(T) on a cluster": -0.33, "HSE06-D3(BJ)": -0.35, "rev-vdW-DF2": -0.35, "RPBE": -0.12, "ωB97M-V on a cluster": -0.34}], "agreement": {"margin": 0.03, "all methods but CCSD(T) on a cluster and RPBE and ωB97M-V on a cluster": {"on_each_member's_sign": {"agree": 2, "disagree": 0}, "on_each_pair's_order": {"agree": 1, "disagree": 0}}, "all methods": {"on_each_member's_sign": {"agree": 2, "disagree": 0}, "on_each_pair's_order": {"agree": 0, "disagree": 0, "too_close_to_tell": 1}}, "HSE06-D3(BJ) against r²SCAN+rVV10": {"on_each_member's_sign": {"agree": 2, "disagree": 0}, "on_each_pair's_order": {"agree": 1, "disagree": 0}, "mean_difference": 0.0, "mean_absolute_difference_as_percent_of_the_mean_size": 2.5, "mean_absolute_difference_in_changes_between_members_as_percent_of_their_mean_size": 28.6}, "rev-vdW-DF2 against r²SCAN+rVV10": {"on_each_member's_sign": {"agree": 2, "disagree": 0}, "on_each_pair's_order": {"agree": 1, "disagree": 0}, "mean_difference": 0.01, "mean_absolute_difference_as_percent_of_the_mean_size": 2.5, "mean_absolute_difference_in_changes_between_members_as_percent_of_their_mean_size": 0.0}, "CCSD(T) on a cluster against r²SCAN+rVV10": {"on_each_member's_sign": {"agree": 2, "disagree": 0}, "on_each_pair's_order": {"agree": 0, "disagree": 0, "too_close_to_tell": 1}, "mean_difference": 0.05, "mean_absolute_difference_as_percent_of_the_mean_size": 12.7, "mean_absolute_difference_in_changes_between_members_as_percent_of_their_mean_size": 57.1}, "RPBE against r²SCAN+rVV10": {"on_each_member's_sign": {"agree": 2, "disagree": 0}, "on_each_pair's_order": {"agree": 0, "disagree": 0, "too_close_to_tell": 1}, "mean_difference": 0.275, "mean_absolute_difference_as_percent_of_the_mean_size": 69.6, "mean_absolute_difference_in_changes_between_members_as_percent_of_their_mean_size": 100.0}, "ωB97M-V on a cluster against r²SCAN+rVV10": {"on_each_member's_sign": {"agree": 2, "disagree": 0}, "on_each_pair's_order": {"agree": 1, "disagree": 0}, "mean_difference": 0.035, "mean_absolute_difference_as_percent_of_the_mean_size": 8.9, "mean_absolute_difference_in_changes_between_members_as_percent_of_their_mean_size": 42.9}}}, {"quantity": "the reaction energy, in eV", "methods_and_checks": ["Plane-wave PAW DFT on slabs in VASP 6.6.1, with no zero-point terms. A learned potential proposed the structures, r²SCAN+rVV10 converged them, and any other method is a single point on those. Where 17 saddles from the same search were set against experiments, mostly for small molecules on silicon and metals, r²SCAN+rVV10's energy from the gas was off by 0.38 eV on average (70% of their mean size), and too low in 16. Against seven measured activation energies of eliminations from silanes, halodisilanes and germanes in the gas, r²SCAN+rVV10 with zero-point terms was off by 0.18 eV on average (8%), and missed our mark on the changes between like reactions (0.28 eV off, or about 100% of their mean size). On those molecules ωB97M-V (7%) and CCSD(T) (5%) met our marks. The highest step of one atom's removal didn't predict the measured activation energies of eight whole etches of Si and SiO₂, and missed our mark. Three of those, all by halogens or their atoms, had a stage for which no path to a stable product was found, and the other five were off by 0.8 eV on average (about 80%). These checks, and any counts of repeated searches, are from calculations in our DFT code, another code. The quickest 26 of 28 steps that were searched afresh in both codes had the same sort of outcome, though in one a search found only a part of the path. Their r²SCAN+rVV10 barriers and other energies differed by a mean 0.018 eV (under 2%), and by at most 0.05 eV but for two reaction energies (0.13 and 0.28 eV), whose searches probably found different products. The other 2 weren't compared. RPBE has no dispersion term, so can put a state that dispersion binds, as it does a large adsorbed molecule, far too high. The methods' agreement is therefore also counted without it. A value “on a cluster” is a hybrid's on the slab, corrected to the named method on a cluster that is cut from it, and so isn't independent of that hybrid's."], "members": [{"member": "HCl", "r²SCAN+rVV10": -0.35, "CCSD(T) on a cluster": -0.26, "HSE06-D3(BJ)": -0.19, "rev-vdW-DF2": -0.29, "RPBE": -0.59, "ωB97M-V on a cluster": -0.31}, {"member": "H₂O", "r²SCAN+rVV10": 0.13, "CCSD(T) on a cluster": 0.17, "HSE06-D3(BJ)": 0.34, "rev-vdW-DF2": 0.18, "RPBE": -0.1, "ωB97M-V on a cluster": 0.16}], "agreement": {"margin": 0.03, "all methods but CCSD(T) on a cluster and RPBE and ωB97M-V on a cluster": {"on_each_member's_sign": {"agree": 2, "disagree": 0}, "on_each_pair's_order": {"agree": 1, "disagree": 0}}, "all methods": {"on_each_member's_sign": {"agree": 1, "disagree": 1}, "on_each_pair's_order": {"agree": 1, "disagree": 0}}, "HSE06-D3(BJ) against r²SCAN+rVV10": {"on_each_member's_sign": {"agree": 2, "disagree": 0}, "on_each_pair's_order": {"agree": 1, "disagree": 0}, "mean_difference": 0.185, "mean_absolute_difference_as_percent_of_the_mean_size": 77.1, "mean_absolute_difference_in_changes_between_members_as_percent_of_their_mean_size": 10.4}, "rev-vdW-DF2 against r²SCAN+rVV10": {"on_each_member's_sign": {"agree": 2, "disagree": 0}, "on_each_pair's_order": {"agree": 1, "disagree": 0}, "mean_difference": 0.055, "mean_absolute_difference_as_percent_of_the_mean_size": 22.9, "mean_absolute_difference_in_changes_between_members_as_percent_of_their_mean_size": 2.1}, "CCSD(T) on a cluster against r²SCAN+rVV10": {"on_each_member's_sign": {"agree": 2, "disagree": 0}, "on_each_pair's_order": {"agree": 1, "disagree": 0}, "mean_difference": 0.065, "mean_absolute_difference_as_percent_of_the_mean_size": 27.1, "mean_absolute_difference_in_changes_between_members_as_percent_of_their_mean_size": 10.4}, "RPBE against r²SCAN+rVV10": {"on_each_member's_sign": {"agree": 1, "disagree": 1}, "on_each_pair's_order": {"agree": 1, "disagree": 0}, "mean_difference": -0.235, "mean_absolute_difference_as_percent_of_the_mean_size": 97.9, "mean_absolute_difference_in_changes_between_members_as_percent_of_their_mean_size": 2.1}, "ωB97M-V on a cluster against r²SCAN+rVV10": {"on_each_member's_sign": {"agree": 2, "disagree": 0}, "on_each_pair's_order": {"agree": 1, "disagree": 0}, "mean_difference": 0.035, "mean_absolute_difference_as_percent_of_the_mean_size": 14.6, "mean_absolute_difference_in_changes_between_members_as_percent_of_their_mean_size": 2.1}}}]}